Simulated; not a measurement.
{"formula": "C12H17BO4S", "space_group": "P-1", "property": "electric field gradients and quadrupole couplings", "method": {"name": "r²SCAN+rVV10", "program": "dft", "known_error": "In our tests on 74 crystals, 83 quadrupole couplings of various elements lay typically 10% from the measured ones, and within 25% four times in five, though small ones can be far off."}, "notes": ["The gradients are for atoms at rest. Vzz is the tensor's principal value of largest size. A coupling is the size of eQVzz/h, for the isotope's tabulated quadrupole moment Q (Stone, IAEA, INDC(NDS)-0833, 2021). A site's number counts its element's sites in the structure's order.", "Our tests had no ²H. Where water or a CH₃, NH₃ or NH₄ group turns, a measured coupling is an average, and can be far smaller.", "The remaining notes are on the crystal's structure and ground state.", "In a crystal of molecules, the gap in r²SCAN+rVV10 was typically 35 to 45% narrower than by G₀W₀ in our tests."], "caution": "Some of these results are doubtful; see the notes after them.", "values": {"sites": {"C1": {"Vzz_1e21_V_per_m2": -1.42, "asymmetry": 0.77}, "C2": {"Vzz_1e21_V_per_m2": -2.56, "asymmetry": 0.59}, "C3": {"Vzz_1e21_V_per_m2": -2.44, "asymmetry": 0.91}, "C4": {"Vzz_1e21_V_per_m2": -2.26, "asymmetry": 0.9}, "C5": {"Vzz_1e21_V_per_m2": 4.37, "asymmetry": 0.12}, "C6": {"Vzz_1e21_V_per_m2": 4.57, "asymmetry": 0.28}, "C7": {"Vzz_1e21_V_per_m2": 0.64, "asymmetry": 0.68}, "C8": {"Vzz_1e21_V_per_m2": 0.61, "asymmetry": 0.37}, "C9": {"Vzz_1e21_V_per_m2": 0.63, "asymmetry": 0.83}, "C10": {"Vzz_1e21_V_per_m2": 0.47, "asymmetry": 0.27}, "C11": {"Vzz_1e21_V_per_m2": 4.12, "asymmetry": 0.08}, "C12": {"Vzz_1e21_V_per_m2": 4.08, "asymmetry": 0.12}, "H1": {"Vzz_1e21_V_per_m2": 2.96, "asymmetry": 0.09, "isotope": "2H", "quadrupole_coupling_size_MHz": 0.205, "highest_NQR_line_MHz": 0.158}, "H2": {"Vzz_1e21_V_per_m2": 2.63, "asymmetry": 0.07, "isotope": "2H", "quadrupole_coupling_size_MHz": 0.182, "highest_NQR_line_MHz": 0.139}, "H3": {"Vzz_1e21_V_per_m2": 2.61, "asymmetry": 0.07, "isotope": "2H", "quadrupole_coupling_size_MHz": 0.18, "highest_NQR_line_MHz": 0.138}, "H4": {"Vzz_1e21_V_per_m2": 2.81, "asymmetry": 0.02, "isotope": "2H", "quadrupole_coupling_size_MHz": 0.194, "highest_NQR_line_MHz": 0.147}, "H5": {"Vzz_1e21_V_per_m2": 2.83, "asymmetry": 0.03, "isotope": "2H", "quadrupole_coupling_size_MHz": 0.195, "highest_NQR_line_MHz": 0.148}, "H6": {"Vzz_1e21_V_per_m2": 2.77, "asymmetry": 0.03, "isotope": "2H", "quadrupole_coupling_size_MHz": 0.191, "highest_NQR_line_MHz": 0.145}, "H7": {"Vzz_1e21_V_per_m2": 2.8, "asymmetry": 0.04, "isotope": "2H", "quadrupole_coupling_size_MHz": 0.194, "highest_NQR_line_MHz": 0.147}, "H8": {"Vzz_1e21_V_per_m2": 2.78, "asymmetry": 0.02, "isotope": "2H", "quadrupole_coupling_size_MHz": 0.192, "highest_NQR_line_MHz": 0.145}, "H9": {"Vzz_1e21_V_per_m2": 2.75, "asymmetry": 0.07, "isotope": "2H", "quadrupole_coupling_size_MHz": 0.19, "highest_NQR_line_MHz": 0.146}, "H10": {"Vzz_1e21_V_per_m2": 2.59, "asymmetry": 0.08, "isotope": "2H", "quadrupole_coupling_size_MHz": 0.179, "highest_NQR_line_MHz": 0.138}, "H11": {"Vzz_1e21_V_per_m2": 2.81, "asymmetry": 0.02, "isotope": "2H", "quadrupole_coupling_size_MHz": 0.194, "highest_NQR_line_MHz": 0.146}, "H12": {"Vzz_1e21_V_per_m2": 2.85, "asymmetry": 0.03, "isotope": "2H", "quadrupole_coupling_size_MHz": 0.197, "highest_NQR_line_MHz": 0.149}, "H13": {"Vzz_1e21_V_per_m2": 2.78, "asymmetry": 0.03, "isotope": "2H", "quadrupole_coupling_size_MHz": 0.192, "highest_NQR_line_MHz": 0.146}, "H14": {"Vzz_1e21_V_per_m2": 2.73, "asymmetry": 0.03, "isotope": "2H", "quadrupole_coupling_size_MHz": 0.188, "highest_NQR_line_MHz": 0.143}, "H15": {"Vzz_1e21_V_per_m2": 2.81, "asymmetry": 0.03, "isotope": "2H", "quadrupole_coupling_size_MHz": 0.194, "highest_NQR_line_MHz": 0.147}, "H16": {"Vzz_1e21_V_per_m2": 2.75, "asymmetry": 0.02, "isotope": "2H", "quadrupole_coupling_size_MHz": 0.19, "highest_NQR_line_MHz": 0.143}, "H17": {"Vzz_1e21_V_per_m2": 2.84, "asymmetry": 0.02, "isotope": "2H", "quadrupole_coupling_size_MHz": 0.196, "highest_NQR_line_MHz": 0.148}, "B": {"Vzz_1e21_V_per_m2": 2.7, "asymmetry": 0.47, "Vzz_axis": "at 88° to its shortest bond (to O)", "isotope": "11B", "quadrupole_coupling_size_MHz": 2.65, "highest_NQR_line_MHz": 1.37}, "O1": {"Vzz_1e21_V_per_m2": 17.0, "asymmetry": 0.86, "isotope": "17O", "quadrupole_coupling_size_MHz": 10.5, "highest_NQR_line_MHz": 2.86}, "O2": {"Vzz_1e21_V_per_m2": 17.1, "asymmetry": 0.94, "isotope": "17O", "quadrupole_coupling_size_MHz": 10.6, "highest_NQR_line_MHz": 2.83}, "O3": {"Vzz_1e21_V_per_m2": 13.6, "asymmetry": 0.26, "isotope": "17O", "quadrupole_coupling_size_MHz": 8.4, "highest_NQR_line_MHz": 2.49}, "O4": {"Vzz_1e21_V_per_m2": 13.5, "asymmetry": 0.29, "isotope": "17O", "quadrupole_coupling_size_MHz": 8.34, "highest_NQR_line_MHz": 2.46}, "S": {"Vzz_1e21_V_per_m2": 16.7, "asymmetry": 0.67, "isotope": "33S", "quadrupole_coupling_size_MHz": 28.1, "highest_NQR_line_MHz": 15.1}}}, "structure": {"cell": {"a": 7.692, "b": 9.117, "c": 9.901, "alpha": 85.2, "beta": 67.54, "gamma": 80.24}, "sites": [["C", "2i", 0.0088, 0.4251, 0.3157], ["C", "2i", 0.0227, 0.2042, 0.2076], ["C", "2i", 0.0529, 0.6418, 0.773], ["C", "2i", 0.1445, 0.1548, 0.2797], ["C", "2i", 0.1693, 0.6529, 0.9554], ["C", "2i", 0.1785, 0.815, 0.9138], ["C", "2i", 0.2887, 0.1731, 0.7122], ["C", "2i", 0.38, 0.6184, 0.2669], ["C", "2i", 0.4034, 0.7893, 0.4885], ["C", "2i", 0.4254, 0.2242, 0.9344], ["C", "2i", 0.433, 0.7724, 0.2223], ["C", "2i", 0.4977, 0.842, 0.3313], ["H", "2i", 0.0269, 0.4601, 0.6518], ["H", "2i", 0.04, 0.6391, 0.0506], ["H", "2i", 0.1725, 0.8764, 1.0057], ["H", "2i", 0.22, 0.1211, 0.8184], ["H", "2i", 0.2289, 0.2909, 0.7169], ["H", "2i", 0.2492, 0.8026, 0.5206], ["H", "2i", 0.2616, 0.6195, 0.3721], ["H", "2i", 0.2561, 0.1215, 0.6309], ["H", "2i", 0.2933, 0.6022, 0.9794], ["H", "2i", 0.3086, 0.8286, 0.8192], ["H", "2i", 0.297, 0.3039, 0.9487], ["H", "2i", 0.3376, 0.5765, 0.1859], ["H", "2i", 0.3842, 0.1138, 0.9664], ["H", "2i", 0.4366, 0.8559, 0.5595], ["H", "2i", 0.4557, 0.6725, 0.5039], ["H", "2i", 0.5015, 0.5415, 0.2743], ["H", "2i", 0.4886, 0.2532, 1.0084], ["B", "2i", 0.2741, 0.007, 0.2774], ["O", "2i", 0.0161, 0.8819, 0.8792], ["O", "2i", 0.1733, 0.5701, 0.8363], ["O", "2i", 0.2621, 0.875, 0.2275], ["O", "2i", 0.4215, 0.9992, 0.325], ["S", "2i", 0.1609, 0.3011, 0.3725]], "relaxed_in": "r²SCAN+rVV10", "starting_structure": "a measured one from the Crystallography Open Database"}, "ground_state": {"method": "r²SCAN+rVV10", "program": "dft", "energy_above_hull_meV_per_atom": 194, "magnetic_order": "none"}, "notes_on_the_results": {"notes": ["By Löwdin's projections, B's p orbital along the axis of Vzz holds 0.52 electrons, and the two across it 0.66 each on average. These counts move charge from anions to cations, so they compare only between sites with like neighbours, and to about 0.03 electron. In our tests an imbalance of under 0.2 electron followed the gradient poorly.", "Where the asymmetry is near 1, Vzz's sign and axis say little."]}, "run_times": {"this_property": ["r²SCAN+rVV10 single point with electric field gradients (70 atoms, 75 k-points): 34 s on 16 vCPUs (Intel Xeon).", "r²SCAN+rVV10 single point (70 atoms, 75 k-points): 55 s on 16 vCPUs (Intel Xeon).", "Together these used 24 vCPU-minutes."]}}